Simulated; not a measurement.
{"formula": "Li4Hg3Bi", "space_group": "I4/mmm", "property": "plasma frequency and Fermi velocity", "method": {"name": "r²SCAN", "program": "The DFT code and BoltzTraP2 26.3.1", "known_error": "In our tests on 28 metals, its plasma frequencies missed the measured ones by 13% in the median and were mostly too high, most of all in the magnets Fe and FeSn, at 1.7 and 2.6 times the measured."}, "notes": ["BoltzTraP2 interpolated the bands from 840 irreducible k-points. The sums over the Fermi surface are at 300 K, without spin–orbit coupling. The plasma frequency is Drude's, unscreened. All electrons are taken to have one mean free path λ, which isn't calculated. Correlations that make electrons heavier are left out."], "structure": {"cell": {"a": 4.932, "c": 13.004}, "sites": [["Li", "8g", 0, 0.5, 0.1252], ["Hg", "2a", 0, 0, 0], ["Hg", "4e", 0, 0, 0.2477], ["Bi", "2b", 0, 0, 0.5]], "relaxed_in": "r²SCAN", "starting_structure": "a calculated one from the Alexandria database"}, "values": {"plasma_frequency_eV": 5.17, "rms_fermi_velocity_1e5_m_per_s": 8.05, "resistivity_times_mean_free_path_1e-16_ohm_m2": 16.5, "lowest_plasma_frequency_eV": 2.66, "highest_plasma_frequency_eV": 6.05, "resistivity_times_mean_free_path_along_best_axis_1e-16_ohm_m2": 12.2, "resistivity_times_mean_free_path_along_worst_axis_1e-16_ohm_m2": 55.8}, "ground_state": {"method": "r²SCAN", "program": "dft", "energy_above_hull_meV_per_atom": 25, "magnetic_order": "none"}, "notes_on_the_results": {"notes": ["The plasma frequency is 6.05 eV in the ab plane and 2.66 along c, with a root mean square of 5.17. On their own k-mesh, these sums have 0.31 states per eV and atom at the Fermi level.", "The resistivity times λ is 12.2 × 10⁻¹⁶ Ω m² in the ab plane and 55.8 along c, with a harmonic mean of 16.5."]}, "run_times": {"this_property": ["r²SCAN single point with band energies, 2 runs (8 atoms, 256 k-points): 19 s (bands at 60 k-points) and 30 s (bands at 153 k-points) on 4 vCPUs (Intel Xeon).", "r²SCAN single point with band energies, 5 runs (8 atoms, 256 k-points): from 9 s (bands at 338 k-points) to 35 s (bands at 320 k-points) on 16 vCPUs, summing to 83 s.", "BoltzTraP2, band interpolation and Boltzmann transport, 4 runs (8 atoms, 4 bands): from 9 s (153 irreducible k-points) to 12 s (338 irreducible k-points) on 4 vCPUs (Intel Xeon), summing to 42 s.", "Together these used 28 vCPU-minutes."]}}